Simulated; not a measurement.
{"formula": "Sr4CaO5", "space_group": "I4/m", "property": "point defect", "of": {"defect": "La on Ca's site"}, "method": {"name": "HSE06 supercell at one k-point, with the atoms held where r²SCAN left them after a search in PBEsol, and corrected for its size", "program": "VASP 6.6.1, with our DFT code for the band gap and the permittivities, and pydefect 0.10.1 for the correction", "known_error": "Twenty donors' levels were 0.13 eV from measured ones on average, but the eight deeper than 0.1 eV were 0.3 off and the worst 1.2."}, "notes": ["Charges from +1 to −1 were calculated, in a supercell of 50 atoms whose images lie 9.5 Å apart. There, at one mean-value k-point, away from Γ, VASP relaxed ten defect structures with PBEsol, and then, with r²SCAN, the best at each charge that the defect held. A relaxation stops, often at its first step in the second functional, once it is predicted to gain under 4 meV more in the first or 8 meV in the second, and that gain is counted. One that runs out of steps may have up to 50 meV left. The size correction (after Kumagai and Oba) uses a static permittivity of 18 to 23 by axis.", "Only the nearest neighbours are listed, so longer bonds may be left out.", "The remaining notes are on the crystal's structure and ground state.", "The gap in r²SCAN is typically 20 to 30% too narrow, by our tests."], "caution": "Some of these results are doubtful; see the notes after them.", "structure": {"cell": {"a": 8.044, "c": 5.101}, "sites": [["Sr", "8h", 0.2021, 0.3995, 0], ["Ca", "2a", 0, 0, 0], ["O", "2b", 0, 0, 0.5], ["O", "8h", 0.0952, 0.7102, 0]], "relaxed_in": "r²SCAN", "starting_structure": "a calculated one from the Alexandria database"}, "values": {"host_band_gap_eV": 4.89, "stable_charges": [1, 0], "further_charges_may_be_stable": true, "transition_levels": [{"charges": "+1/0", "above_valence_band_eV": null, "below_conduction_band_eV": null}]}, "ground_state": {"method": "r²SCAN", "program": "our DFT code", "energy_above_hull_meV_per_atom": 20, "magnetic_order": "none"}, "notes_on_the_results": {"notes": ["VASP then ran HSE06 on two of the defect's structures and on the perfect cell, with the atoms held. Those are the states that were stable in r²SCAN or might become so, with any other spin that lay lowest in PBEsol but that neither of the two could hold, and the hybrid hasn't tested any other charge. The valence-band top is the perfect cell's highest level, moved by r²SCAN's step from its k-point to the true top, and the gap of 4.9 eV is HSE06's by our DFT code.", "A carrier is widely spread in the hybrid. In so small a cell its exchange with itself and the size correction then make its level too deep, so that isn't settled.", "As the Fermi level rises through the gap, the defect's charge goes from +1 to 0. (+1/0) isn't settled, and came out 4.65 eV above the valence-band top and 0.24 eV below the conduction-band bottom. No negative state was found to be stable in the gap.", "Counting from the valence-band top, the study from r²SCAN's energies, in the same gap, has (+1/0) shallow, about 0.02 eV from the conduction-band bottom by a hydrogen-like model.", "At a charge of +1, it has 6 O at 2.45 to 2.50 Å, where Ca had 6 O at 2.45 to 2.55 Å. At a charge of 0, with one unpaired electron, it has 6 O at 2.46 Å, where Ca had 6 O at 2.45 to 2.55 Å.", "At a charge of 0 a carrier has a wide orbital, which in so small a cell gains up to 0.16 eV too much by exchange with itself, so it may be bound that much less.", "Where La has a partly filled d or f shell, its levels are less sure, since its structures and spins come from semilocal functionals, and a hybrid too can misplace such a shell. At a charge of −1 the extra electrons spread widely from each of the search's usual starting structures that settled in PBEsol, whose conduction band lies too low. So four distorted starting structures were relaxed again at a k-point where that band lies 0.66 eV higher. None gave a settled structure with those electrons localised in the gap. A DX centre isn't ruled out.", "HSE06 often makes so wide a gap too narrow, by a few tenths of an eV or, in the widest, by over 2 eV, so levels may lie further from one edge or both than is given, and one just inside the true gap may be missed."]}, "run_times": {"this_property": ["Our DFT code, r²SCAN single point (10 atoms, 48 k-points): 6 s on 4 vCPUs (AMD EPYC).", "Our DFT code, HSE06 single point with band energies (10 atoms, 45 k-points, bands at 2 k-points): 27 s on 16 vCPUs (AMD EPYC).", "Our DFT code, r²SCAN single point with band energies (10 atoms, 6×6×6 k-mesh, bands at 4 k-points): 10 s on 4 vCPUs (AMD EPYC).", "Our DFT code, r²SCAN DFPT Γ-point phonons, permittivity and Born charges with their ground state (10 atoms, 48 k-points, further k-points of its own for the field's response): 15 s on 16 vCPUs (AMD EPYC).", "pydefect, finite-size charge corrections, 10 runs: 2 to 3 s each on 4 vCPUs (AMD EPYC), summing to 22 s.", "Its runs, timed or not, include those on the perfect crystal, and the semilocal search for the defect's structures."]}}